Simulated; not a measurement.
{"formula": "Ni5Si3", "space_group": "I4cm", "property": "relaxed structure and formation energy", "method": {"name": "r²SCAN", "program": "dft", "known_error": "On alloys and other crystals with few anions or none in our tests, it missed measured formation enthalpies by 0.05 eV per atom and volumes by 1.5% on average. Its competing phases and elements may have used any of our builds. Put on one zero, their energies agreed within 0.13 meV per atom in nine of ten, but about one magnetic run in fifty ended in another state."}, "notes": ["A learned potential took the relaxation's first steps, and DFT finished it. No distortion of lower symmetry was looked for, except any that an order of spins or orbitals brings, so the crystal may be unstable against one.", "The hull is built from a list of measured and predicted phases of these elements, in the same method. Most of those were relaxed by a learned potential and then loosely by DFT, which in a few left the potential's cell as it was.", "In our tests the cohesive energies of 22 transition metals missed by 0.4 eV per atom on average, and a compound carries its elements' errors in proportion.", "The states at the Fermi level are averaged over about 0.1 eV.", "A label such as Ni1 counts that element's sites, in the structure's order.", "The formation energy is relative to ferromagnetic fcc Ni and diamond Si."], "caution": "Some of these results are doubtful; see the notes after them.", "values": {"formation_energy_eV_per_atom": -0.463, "energy_above_hull_meV_per_atom": 53, "cohesive_energy_eV_per_atom": 5.12, "band_gap_eV": 0.0, "states_at_fermi_level_per_eV_per_atom": 0.28, "unenhanced_sommerfeld_coefficient_mJ_per_K2_per_mol_of_atoms": 0.66, "density_g_per_cm3": 6.93, "volume_Å3_per_atom": 11.32, "magnetic_order": "none", "dimensions_of_bonding": 3, "is_polar": true, "nearest_neighbours_Å": {"Ni–Si": 2.28}, "neighbours": {"Ni1": "4 Si (2 at 2.30 and 2 at 2.35 Å) and 6 Ni (2 at 2.52 and 4 at 2.62 Å)", "Ni2": "5 Si at 2.28 to 2.38 Å and 6 Ni at 2.57 to 2.80 Å", "Si1": "8 Ni (4 at 2.28 and 4 at 2.30 Å) and 2 Si at 2.52 Å", "Si2": "8 Ni at 2.30 to 2.38 Å"}, "lowest_mixture_of_other_formulas": [{"formula": "Ni2Si", "space_group": "Pnma", "share_of_atoms": 0.75, "formation_energy_eV_per_atom": -0.529, "structure_is_from": "the Materials Project"}, {"formula": "NiSi", "space_group": "Pnma", "share_of_atoms": 0.25, "formation_energy_eV_per_atom": -0.475, "structure_is_from": "the Materials Project"}], "energy_above_that_mixture_meV_per_atom": 53}, "structure": {"cell": {"a": 8.476, "c": 5.04}, "sites": [["Ni", "4b", 0.5, 0, 0], ["Ni", "16d", 0.0721, 0.2137, 0.156], ["Si", "4a", 0, 0, 0.4096], ["Si", "8c", 0.1631, 0.6631, 0.2598]], "relaxed_in": "r²SCAN", "before_relaxation": {"source": "a calculated one from the Alexandria database", "space_group": "I4cm", "cell": {"a": 8.584, "c": 5.046}, "sites": [["Ni", "4b", 0.5, 0, 0], ["Ni", "16d", 0.0723, 0.2141, 0.1631], ["Si", "4a", 0, 0, 0.4163], ["Si", "8c", 0.1634, 0.6634, 0.2609]]}}, "notes_on_the_results": {"notes": ["Another structure of this formula, one built by analogy with a form of Ni₅Ge₃, in space group C2/c, lies 25 meV per atom below the crystal. That structure has a formation energy of −0.487 eV per atom and 11.2 Å³ per atom, and is listed with 16 atoms in its primitive cell. On its own mesh of k-points, that structure's gap is zero in r²SCAN.", "No lower state came from starting with parallel spins.", "It has no gap, as the valence and conduction bands overlap, by at least 0.38 eV."]}, "run_times": {"relaxation_and_ground_state": ["The learned potential PET-OMat, first guess at the structure, which DFT may not use (16 atoms): 8 s on 4 vCPUs (AMD EPYC).", "r²SCAN single point, 5 runs (16 atoms): from 14 s (48 k-points, spin-polarised) to 31 s (500 k-points) on 4 vCPUs (AMD EPYC), summing to 2.0 min.", "r²SCAN relaxation (16 atoms, 256 k-points, 6 steps): 16 s on 16 vCPUs (AMD EPYC).", "r²SCAN single point with band energies, 3 runs (16 atoms, 256 k-points): from 12 s (bands at 48 k-points) to 48 s (bands at 394 k-points) on 16 vCPUs (AMD EPYC), summing to 79 s.", "r²SCAN single point with band energies (16 atoms, 256 k-points, bands at 6 k-points): 26 s on 4 vCPUs (AMD EPYC).", "Together these used 35 vCPU-minutes."]}}